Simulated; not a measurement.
{"formula": "HfIrGa2", "space_group": "Cmcm", "property": "orbital make-up of the electronic states", "method": {"name": "r²SCAN, with Löwdin's projections of the states", "program": "our DFT code", "known_error": "In our tests on 61 crystals, our DFT code and VASP agreed within 0.05 eV on a centre and 1 point on a share nine times in ten, but another choice of orbitals often changes a share by 10 to 60% of itself, and typically moves a centre by 0.1 eV, or by 0.3 for an early metal's d and 0.7 for a metal's p."}, "notes": ["Our DFT code projects the states on free atoms' orbitals, made orthogonal by Löwdin's method, and our own script averages over energy, so counts and shares are approximate.", "A shell's centre is the mean energy of the middle 80% of its filled states, over all its element's atoms, and its marks are the means around their 10% and 90% points. Its count includes its share of the bonds, so a formally empty shell has one too.", "Energies are from the Fermi level, and states are counted down to −12 eV, or −17 for Hf 5d, Ga 4s and Ga 4p. A shell may have gaps between its marks, so its centre is a mean and needn't be a level. Weight in a distant band can pull a mark far out, and the centre too.", "Densities of states are of both spins, and are converged to about 5%, except beside narrow peaks and in dips. Those at the Fermi level are averaged over about 0.1 eV, so beside a steep edge they take in its tail.", "The rest of the states lies in shells that aren't named, such as most elements' outer s, or in no orbital, as between the atoms. Most metals' empty p shells aren't projected on, so their neighbours' counts and shares take in part of that weight.", "These states are calculated without spin–orbit coupling, which would split Hf 5d and Ir 5d."], "structure": {"cell": {"a": 4.208, "b": 9.636, "c": 6.463}, "sites": [["Hf", "4c", 0, 0.0851, 0.25], ["Ir", "4c", 0, 0.7976, 0.25], ["Ga", "8f", 0, 0.3708, 0.0485]], "relaxed_in": "r²SCAN", "starting_structure": "a calculated one from the Alexandria database"}, "values": {"filled_shells": {"Hf 5d": {"electrons_per_atom": 2.9, "centre_eV": -2.68, "lower_mark_eV": -6.9, "upper_mark_eV": -0.4}, "Ir 5d": {"electrons_per_atom": 8.0, "centre_eV": -3.02, "lower_mark_eV": -5.1, "upper_mark_eV": -1.1}, "Ga 4s": {"electrons_per_atom": 1.0, "centre_eV": -7.4, "lower_mark_eV": -10.1, "upper_mark_eV": -2.8}, "Ga 4p": {"electrons_per_atom": 2.3, "centre_eV": -3.76, "lower_mark_eV": -8.1, "upper_mark_eV": -0.7}}, "states_at_the_fermi_level_per_eV_per_atom": 0.34, "mean_states_per_eV_per_atom_in_ranges_from_the_fermi_level": {"−1.5 to 0 eV": 0.6, "−0.3 to 0 eV": 0.46, "0 to 0.3 eV": 0.27, "0 to 1.5 eV": 0.3}, "shares_at_the_fermi_level_percent": {"Hf 5d": 42, "Ir 5d": 25, "Ga 4p": 24, "Ga 4s": 2, "the rest": 6}, "states_at_the_fermi_level_per_eV_per_atom_of_its_element": {"Hf 5d": 0.58, "Ir 5d": 0.35, "Ga 4s": 0.015, "Ga 4p": 0.17}}, "ground_state": {"method": "r²SCAN", "program": "our DFT code", "energy_above_hull_meV_per_atom": 49, "magnetic_order": "none"}, "notes_on_the_results": {"notes": ["Within 1.5 eV of the Fermi level the density of states, per eV and atom and averaged over about 0.1 eV, is highest (0.80) at +1.45 eV. Within 1.5 eV of the Fermi level it is lowest (0.15) at +0.70 eV.", "The remaining notes are on the crystal's structure and ground state.", "The crystal lies 49 meV per atom above another structure of this formula, one built by analogy with a form of HfRhGa₂, in space group I4mm."]}, "run_times": {"this_property": ["Our DFT code, r²SCAN single point with density of states (8 atoms, 486 k-points, 2,890-point k-mesh for the density of states): 16 s on 16 vCPUs (AMD EPYC)."]}}